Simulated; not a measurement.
{"formula": "ScNb4C4", "space_group": "I4/m", "property": "relaxed structure and formation energy", "method": {"name": "r²SCAN", "program": "dft", "known_error": "On alloys and other crystals with few anions or none in our tests, it missed measured formation enthalpies by 0.05 eV per atom and volumes by 1.5% on average. Its competing phases and elements may have used one too. Put on one zero, their energies agreed within 0.13 meV per atom in nine of ten, but about one magnetic run in fifty ended in another state."}, "notes": ["A learned potential took the relaxation's first steps, and DFT finished it. No distortion of lower symmetry was looked for, except any that an order of spins or orbitals brings, so the crystal may be unstable against one.", "The hull is built from a list of measured and predicted phases of these elements, in the same method. Most of those were relaxed by a learned potential and then loosely by DFT, which in a few left the potential's cell as it was.", "In our tests the cohesive energies of 22 transition metals missed by 0.4 eV per atom on average, and a compound carries its elements' errors in proportion.", "The states at the Fermi level are averaged over about 0.1 eV.", "The formation energy is relative to hcp Sc (ferromagnetic in r²SCAN, unlike the real metal; the moments lower that metal by about 40 meV per Sc atom), bcc Nb and graphite.", "Our list of phases has no other structure of this formula, so none was compared."], "structure": {"cell": {"a": 7.18, "c": 4.446}, "sites": [["Sc", "2a", 0, 0, 0], ["Nb", "8h", 0.1808, 0.3841, 0], ["C", "8h", 0.0992, 0.6973, 0]], "relaxed_in": "r²SCAN", "before_relaxation": {"source": "a calculated one from the Alexandria database", "space_group": "I4/m", "cell": {"a": 7.215, "c": 4.463}, "sites": [["Sc", "2a", 0, 0, 0], ["Nb", "8h", 0.181, 0.3846, 0], ["C", "8h", 0.0999, 0.6976, 0]]}}, "values": {"formation_energy_eV_per_atom": -0.745, "energy_above_hull_meV_per_atom": 0, "cohesive_energy_eV_per_atom": 7.44, "band_gap_eV": 0.0, "states_at_fermi_level_per_eV_per_atom": 0.2, "unenhanced_sommerfeld_coefficient_mJ_per_K2_per_mol_of_atoms": 0.48, "density_g_per_cm3": 6.73, "volume_Å3_per_atom": 12.73, "magnetic_order": "none", "dimensions_of_bonding": 3, "is_polar": false, "nearest_neighbours_Å": {"Nb–C": 2.09, "Sc–C": 2.29}, "neighbours": {"Sc": "4 C at 2.29 Å and 12 Nb (4 at 3.05 and 8 at 3.30 Å)", "Nb": "5 C at 2.09 to 2.32 Å, 3 Sc (1 at 3.05 and 2 at 3.30 Å) and 9 Nb at 3.08 to 3.45 Å", "C": "5 Nb at 2.09 to 2.32 Å and 1 Sc at 2.29 Å"}, "lowest_mixture_of_other_formulas": [{"formula": "Sc2Nb4C5", "space_group": "P-1", "share_of_atoms": 0.611, "formation_energy_eV_per_atom": -0.774, "structure_is_from": "our own calculations"}, {"formula": "Nb6C5", "space_group": "C2/m", "share_of_atoms": 0.306, "formation_energy_eV_per_atom": -0.699, "structure_is_from": "the Materials Project"}, {"formula": "Nb2C", "space_group": "Pnma", "share_of_atoms": 0.083, "formation_energy_eV_per_atom": -0.591, "structure_is_from": "the Materials Project"}], "energy_above_that_mixture_meV_per_atom": -10}, "notes_on_the_results": {"notes": ["Through its 4 C, Sc shares edges with 4 Nb, and corners with 12 Nb. Through its 5 C, Nb shares edges with 1 Sc and 7 Nb, and corners with 3 Sc and 6 Nb (Nb–C–Nb 99 to 173°).", "The relaxed crystal is itself among the listed phases, one from Alexandria.", "No lower state came from starting with parallel spins."]}, "run_times": {"relaxation_and_ground_state": ["The learned potential PET-MAD, first guess at the structure, which DFT may not use (9 atoms): 13 s on 4 vCPUs (Intel Xeon).", "r²SCAN single point, 5 runs (9 atoms): from 4 s (320 k-points, light settings) to 20 s (320 k-points, spin-polarised, light settings) on 4 vCPUs, summing to 49 s.", "r²SCAN relaxation (9 atoms, 320 k-points, 4 steps): 8 s on 4 vCPUs (AMD EPYC 9R45).", "r²SCAN single point with band energies (9 atoms, 384 k-points, bands at 282 k-points): 10 s on 4 vCPUs (AMD EPYC 9R45).", "Together these used 5.3 vCPU-minutes."]}}